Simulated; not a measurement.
{"formula": "Li3Tl3CdCl8", "space_group": "R-3m", "property": "relaxed structure and formation energy", "method": {"name": "r²SCAN+rVV10", "program": "our DFT code"}, "notes": ["A learned potential took the relaxation's first steps, and DFT finished it. No distortion of lower symmetry was looked for, except any that an order of spins or orbitals brings, so the crystal may be unstable against one.", "The values with spin–orbit coupling rest on a further run, with no atom moved. All the others leave it out. In our tests on six compounds, our DFT code and VASP differed by 0.01 eV per atom on average in the coupling's effect on the formation energy.", "The hull is built from a list of measured and predicted phases of these elements, in the same method. Most of those were relaxed by a learned potential and then loosely by DFT, which in a few left the potential's cell as it was.", "Without spin–orbit coupling, which lowers free atoms of Tl, Pb, Bi and Po, the cohesive energy is too high.", "A label such as Cl1 counts that element's sites, in the structure's order.", "The formation energy is relative to bcc Li, hcp Tl, hcp Cd and Cl₂ molecules.", "Our list of phases has no other structure of this formula, so none was compared.", "Without spin–orbit coupling, the gap in r²SCAN+rVV10 of a halide of Tl or Pb is typically about 10% too narrow.", "With spin–orbit coupling a gap in r²SCAN+rVV10 is usually too narrow, so it needn't be nearer the real one than the gap without."], "values": {"formation_energy_eV_per_atom": -1.582, "energy_above_hull_meV_per_atom": 52, "cohesive_energy_eV_per_atom": 3.17, "band_gap_eV": 2.41, "gap_is_direct": false, "least_direct_gap_eV": 3.02, "density_g_per_cm3": 4.68, "volume_Å3_per_atom": 24.36, "magnetic_order": "none", "formation_energy_with_spin_orbit_eV_per_atom": -1.546, "band_gap_with_spin_orbit_eV": 2.27, "least_direct_gap_with_spin_orbit_eV": 2.85, "dimensions_of_bonding": 3, "is_polar": false, "nearest_neighbours_Å": {"Li–Cl": 2.59, "Cd–Cl": 2.64, "Tl–Cl": 3.15}, "neighbours": {"Li": "6 Cl (2 at 2.59 and 4 at 2.60 Å) [LiCl₆ octahedron, angles 86 to 94°]", "Tl": "6 Cl (4 at 3.15 and 2 at 3.16 Å) and 4 Tl at 3.79 Å", "Cd": "6 Cl at 2.64 Å [CdCl₆ octahedron, angles 86 to 94°]", "Cl1": "3 Li at 2.59 Å and 3 Tl at 3.16 Å", "Cl2": "2 Li at 2.60 Å, 1 Cd at 2.64 Å and 2 Tl at 3.15 Å"}, "shortest_distances_of_other_pairs_Å": {"Li–Li": 3.79, "Li–Cd": 3.79}, "lowest_mixture_of_other_formulas": [{"formula": "LiCl", "space_group": "Fm-3m", "share_of_atoms": 0.4, "formation_energy_eV_per_atom": -2.126, "structure_is_from": "the Materials Project"}, {"formula": "TlCdCl3", "space_group": "Pnma", "share_of_atoms": 0.333, "formation_energy_eV_per_atom": -1.38, "structure_is_from": "the Materials Project"}, {"formula": "TlCl", "space_group": "Pm-3m", "share_of_atoms": 0.267, "formation_energy_eV_per_atom": -1.214, "structure_is_from": "the Materials Project"}], "energy_above_that_mixture_meV_per_atom": 52}, "structure": {"cell": {"a": 7.584, "c": 22.002}, "sites": [["Li", "9d", 0.5, 0, 0.5], ["Tl", "9e", 0.5, 0, 0], ["Cd", "3b", 0, 0, 0.5], ["Cl", "6c", 0, 0, 0.2297], ["Cl", "18h", 0.1641, 0.8359, 0.102]], "relaxed_in": "r²SCAN+rVV10", "before_relaxation": {"source": "a calculated one from the Alexandria database", "space_group": "R-3m", "cell": {"a": 7.8, "c": 22.14}, "sites": [["Li", "9d", 0.5, 0, 0.5], ["Tl", "9e", 0.5, 0, 0], ["Cd", "3b", 0, 0, 0.5], ["Cl", "6c", 0, 0, 0.2301], ["Cl", "18h", 0.1656, 0.8344, 0.1024]]}}, "notes_on_the_results": {"notes": ["Through its 6 Cl, Li shares edges with 4 Li, 4 Tl and 2 Cd, and corners with 6 Tl. Through its 6 Cl, Tl shares edges with 4 Li, 4 Tl and 2 Cd, and corners with 6 Li. Through its 6 Cl, Cd shares edges with 6 Li and 6 Tl.", "No moments survive from a start with parallel spins.", "The band gap is indirect, from the zone-boundary point k = (0, 0, 1.5) to Γ. The least direct gap lies at the zone-boundary point k = (0, 0, 1.5). Here k is in the reciprocal axes of the conventional cell."], "on_the_method": {"known_error": "On compounds with a large volume per atom in our tests, it missed measured formation enthalpies by 0.06 eV per atom and volumes by 1.7% on average. Its competing phases and elements may have used any of our builds. Put on one zero, their energies agreed within 0.13 meV per atom in nine of ten, but about one magnetic run in fifty ended in another state."}}, "run_times": {"relaxation_and_ground_state": ["The learned potential PET-MAD, first guess at the structure, which DFT may not use (15 atoms): 9 s on 4 vCPUs (AMD EPYC).", "Our DFT code, r²SCAN+rVV10 single point, 2 runs (15 atoms, 25 k-points): 7 s and 13 s (spin-polarised) on 4 vCPUs (Intel Xeon).", "Our DFT code, r²SCAN+rVV10 relaxation (15 atoms, 25 k-points, 6 steps): 20 s on 4 vCPUs (Intel Xeon).", "Our DFT code, r²SCAN+rVV10 relaxation (15 atoms, 100 k-points, 2 steps): 8 s on 16 vCPUs (Intel Xeon).", "Our DFT code, r²SCAN+rVV10 single point with band energies (15 atoms, 25 k-points, bands at 39 k-points): 13 s on 16 vCPUs (Intel Xeon).", "Our DFT code, r²SCAN+rVV10 single point with band energies (15 atoms, 25 k-points, bands at 6 k-points): 11 s on 4 vCPUs (Intel Xeon).", "Our DFT code, r²SCAN+rVV10+SOC single point with band energies, 2 runs (15 atoms, 25 k-points): 19 s (bands at 9 k-points) and 19 s (with a search for the band edges over many further k-points) on 16 vCPUs (Intel Xeon).", "Together these used 20 vCPU-minutes."]}}